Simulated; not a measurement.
{"formula": "Li6OsN4", "space_group": "P4_2/nmc", "property": "orbital make-up of the electronic states", "method": {"name": "r²SCAN, with Löwdin's projections of the states", "program": "our DFT code", "known_error": "In our tests on 61 crystals, our DFT code and VASP agreed within 0.05 eV on a centre and 1 point on a share nine times in ten, but another choice of orbitals often changes a share by 10 to 60% of itself, and typically moves a centre by 0.1 eV, or by 0.3 for an early metal's d and 0.7 for a metal's p."}, "notes": ["Our DFT code projects the states on free atoms' orbitals, made orthogonal by Löwdin's method, and our own script averages over energy, so counts and shares are approximate.", "A shell's centre is the mean energy of the middle 80% of its filled states, over all its element's atoms, and its marks are the means around their 10% and 90% points. Its count includes its share of the bonds, so a formally empty shell has one too.", "What a shell has below the lowest energy that is counted, as in the 2s bands of N, O and F, is left out, so its count can be short.", "Energies are from the valence-band top, and states are counted down to −12 eV. A shell may have gaps between its marks, so its centre is a mean and needn't be a level. Weight in a distant band can pull a mark far out, and the centre too.", "The shares of the highest filled and the lowest empty state are means over any states that are degenerate with them. Those within 0.3 eV can differ, since a flatter band nearby can outweigh that state.", "The rest of the states lies in shells that aren't named, such as most elements' outer s, or in no orbital, as between the atoms. Most metals' empty p shells aren't projected on, so their neighbours' counts and shares take in part of that weight.", "These states are calculated without spin–orbit coupling, which would split Os 5d.", "The remaining notes are on the crystal's structure and ground state.", "With spin–orbit coupling a gap in r²SCAN is usually too narrow, so it needn't be nearer the real one than the gap without.", "The magnetic orders were compared without spin–orbit coupling, which is strong on Os, and can change which is lowest.", "r²SCAN can choose the wrong magnetic order, or give one to a crystal that really has none."], "caution": "The crystal's structure or ground state is in some doubt; see the notes after the results.", "structure": {"origin_choice": 2, "cell": {"a": 6.647, "c": 4.854}, "sites": [["Li", "4d", 0.25, 0.25, 0.155], ["Li", "8f", 0.5358, 0.4642, 0.25], ["Os", "2a", 0.75, 0.25, 0.75], ["N", "8g", 0.25, -0.0038, 0.4414]], "relaxed_in": "r²SCAN", "starting_structure": "a calculated one from the Materials Project"}, "values": {"filled_shells": {"Os 5d": {"electrons_per_atom": 5.5, "centre_eV": -5.9, "lower_mark_eV": -7.0, "upper_mark_eV": -1.3}, "N 2p": {"electrons_per_atom": 4.5, "centre_eV": -4.34, "lower_mark_eV": -6.6, "upper_mark_eV": -2.2}}, "shares_within_0.3_eV_of_the_valence_band_top_percent": {"N 2p": 50, "Os 5d": 40, "the rest": 10}, "shares_within_0.3_eV_of_the_conduction_band_bottom_percent": {"Os 5d": 45, "N 2p": 40, "the rest": 15}, "shares_of_the_highest_filled_state_percent": {"N 2p": 52, "Os 5d": 40, "the rest": 8}, "shares_of_the_lowest_empty_state_percent": {"Os 5d": 46, "N 2p": 39, "the rest": 15}}, "ground_state": {"method": "r²SCAN", "program": "our DFT code", "energy_above_hull_meV_per_atom": 0, "magnetic_order": "antiferromagnetic"}, "notes_on_the_results": {"notes": ["The remaining notes are on the crystal's structure and ground state.", "Without a U, the gap in r²SCAN of a compound with moments on an open d shell can be several times too narrow."]}, "run_times": {"this_property": ["Our DFT code, r²SCAN single point with density of states (44 atoms, 5×5×5 k-mesh, 9×9×9 k-mesh for the density of states, spin-polarised): 99 s on 16 vCPUs (Intel Xeon)."]}}